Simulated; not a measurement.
{"formula": "Pd8Ge2S", "space_group": "C2/m", "property": "Bader charges", "method": {"name": "r²SCAN, with Bader's analysis of the density", "program": "our DFT code", "known_error": "In our tests on over 100 crystals, our DFT code's and VASP's mean charges of an element differed by 0.01 e in the median, and by about 0.3 e at most, in perchlorates, where our DFT code's match a calculation with all the electrons."}, "notes": ["Sites are numbered by element in the order of the structure's list, and are given only where an element's atoms differ by 0.05 e or more.", "A Bader charge is not an oxidation state: in a salt it's usually smaller, and in an alloy it also counts how the atoms share the space.", "Our own script averages the atoms' charges, and gives any maximum of the density on a bond between two like atoms of a non-metal or metalloid to those atoms.", "Electrons between the atoms, as in an electride, count as an atom's unless the density has a maximum there."], "structure": {"cell": {"a": 14.748, "b": 4.12, "c": 5.733, "beta": 108.31}, "sites": [["Pd", "4i", 0.0924, 0, 0.4392], ["Pd", "4i", 0.1634, 0, 0.9623], ["Pd", "4i", 0.2942, 0, 0.6939], ["Pd", "4i", 0.4724, 0, 0.2205], ["Ge", "4i", 0.3202, 0, 0.3013], ["S", "2a", 0, 0, 0]], "relaxed_in": "r²SCAN", "starting_structure": "a calculated one from the Alexandria database"}, "values": {"mean_charges_e": {"Pd": -0.08, "Ge": 0.54, "S": -0.41}, "charges_of_unlike_sites_e": {"Pd1": -0.06, "Pd2": -0.11, "Pd3": -0.16, "Pd4": 0.0}, "mean_basin_volumes_Å3": {"Pd": 15.8, "Ge": 12.3, "S": 14.3}}, "ground_state": {"method": "r²SCAN", "program": "our DFT code", "energy_above_hull_meV_per_atom": 47, "magnetic_order": "none"}, "run_times": {"this_property": ["Our DFT code, r²SCAN single point with Bader charges (11 atoms, 576 k-points): 22 s on 16 vCPUs (Intel Xeon)."]}}